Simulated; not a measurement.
{"material": "amorphous BNbO₄ on Ge", "family": "amorphous insulators on silicon, germanium and other cubic channels", "design": {"channel": "Ge", "host": "B", "guest": "Nb", "share": 0.5, "nitrogen": 0}, "what": "one cell of amorphous BNbO₄", "formula": "Nb18B18O72", "method": "Quenched from the melt with the learned potential PET-MAD, which also gave the vibrations, and relaxed with its cell in r²SCAN (our DFT code). The gap with vibrations is from one snapshot, so its difference from the gap at rest is noisy. A gap is at Γ. It passes over one filled level for every 20 anions, and up to as many empty ones that are spread over fewer than ten atoms. The number of empty levels that are passed over is 0 in r²SCAN, 0 in HSE06, and in dielectric-dependent PBE0 0 at rest and 1 in the snapshot. So those four gaps may not all end on the same level. With no empty level passed over in each, and the same filled ones, the gaps would be 3.54, 4.64, 5.95 and 5.47 eV. Our DFT code is version 0.2.0, and VASP is version 6.6.1, in our patched build r10. PET-MAD gives forces in two ways, as the gradient of its energy and by a quicker direct prediction, which needn't agree with it. This cell was quenched with the gradient, and the glasses in the method's own check against measurements with the direct forces. The optical permittivity is from r²SCAN in VASP.", "check_against_measurements": {"summary": "This method failed its check, against internal photoemission from one group on 12 channels and photoemission from seven groups on silicon. Between channels, a change in the insulator's conduction edge over the channel's valence edge was 0.68 eV off (root mean square), where 0.5 was allowed and predicting no change gives 0.70. A change of insulator was 0.69 eV off for electrons, against 0.64, and 0.87 for holes, against 0.92. Without silica, both were about twice as far off as predicting no change. Against internal photoemission, the conduction edges of insulators other than silica lay 0.5 eV too low on silicon, on average, and 0.5 eV too high on germanium. Barriers for holes were 0.7 eV too high on average, and Al₂O₃'s and HfO₂'s on silicon 0.9 to 2.3 eV too high. Nine of the alloy channels weren't compared, SiGe among them. The channel's gap, which the barrier for electrons subtracts, is unchecked, as are the density, the permittivity and the bonds.", "properties": {}}, "caveats": ["By our own rule, a cell is partly crystallised if its cations' strongest Bragg peak is over half a perfect crystal's. Glassy ones have 0.15 to 0.4 of it, and some lie between.", "The hybrid's gaps of these glasses can miss those of real films by about 2 eV either way. Silica's is 9.9 eV against a measured 8.9 (Afanas'ev and Stesmans, 2000)."], "quench_ps": 14.1, "partly_crystallised": false, "density_g_cm3": 3.028, "optical_permittivity_zz": 3.254, "gap_ev": {"r2scan": 3.54, "hse06": 4.64, "dielectric_dependent_pbe0": 5.951, "dielectric_dependent_pbe0_with_vibrations": 5.782}, "cations": {"B": {"anions_around": 3.056, "median_bond_angstrom": 1.368}, "Nb": {"anions_around": 5.278, "median_bond_angstrom": 1.921}}, "largest_force_left_ev_angstrom": 0.047, "structure_from_learned_potential": {"lattice_angstrom": [[11.991, 0.0, 0.0], [0.0, 11.991, 0.0], [0.0, 0.0, 11.991]], "sites_fractional": [["B", 0.6666, 0.0713, 0.7031], ["O", 0.7608, 0.455, 0.7102], ["O", 0.5924, 0.4782, 0.1408], ["B", 0.1131, 0.4243, 0.0422], ["O", 0.2016, 0.7389, 0.3356], ["O", 0.7718, 0.5395, 0.2898], ["O", 0.336, 0.0853, 0.7534], ["Nb", 0.4889, 0.9474, 0.3949], ["O", 0.7746, 0.1312, 0.2431], ["O", 0.3063, 0.5938, 0.179], ["O", 0.7463, 0.8723, 0.2593], ["O", 0.6329, 0.084, 0.5943], ["O", 0.9482, 0.819, 0.0386], ["O", 0.6104, 0.0527, 0.4053], ["Nb", 0.8445, 0.8164, 0.3713], ["B", 0.8544, 0.8425, 0.9783], ["Nb", 0.5203, 0.3373, 0.1305], ["O", 0.5138, 0.1885, 0.8898], ["B", 0.0463, 0.7629, 0.0214], ["Nb", 0.0502, 0.5366, 0.5878], ["O", 0.6423, 0.6605, 0.1976], ["B", 0.4051, 0.6193, 0.6203], ["Nb", 0.7198, 0.519, 0.8887], ["O", 0.1309, 0.8674, 0.5658], ["O", 0.1223, 0.7589, 0.1049], ["O", 0.4392, 0.6996, 0.9274], ["O", 0.6932, 0.6988, 0.3797], ["Nb", 0.3048, 0.3629, 0.5892], ["O", 0.8233, 0.2758, 0.6663], ["O", 0.3692, 0.5073, 0.5985], ["O", 0.981, 0.2075, 0.3956], ["O", 0.7586, 0.8649, 0.0339], ["B", 0.0331, 0.0661, 0.6951], ["B", 0.7003, 0.6273, 0.2914], ["O", 0.71, 0.7369, 0.6925], ["Nb", 0.8562, 0.7355, 0.749], ["O", 0.1546, 0.4227, 0.567], ["O", 0.9404, 0.9455, 0.3632], ["O", 0.9458, 0.4756, 0.4745], ["Nb", 0.929, 0.5157, 0.3279], ["B", 0.7917, 0.5335, 0.6272], ["O", 0.4456, 0.89, 0.8747], ["B", 0.2366, 0.1301, 0.7082], ["Nb", 0.6419, 0.8895, 0.1389], ["Nb", 0.1752, 0.6435, 0.2057], ["Nb", 0.5111, 0.3365, 0.8332], ["O", 0.2888, 0.5899, 0.8724], ["B", 0.8524, 0.1694, 0.7004], ["O", 0.1101, 0.5382, 0.065], ["O", 0.0666, 0.7056, 0.9236], ["Nb", 0.1389, 0.5659, 0.8905], ["Nb", 0.6464, 0.7137, 0.54], ["B", 0.6329, 0.5806, 0.1142], ["O", 0.1251, 0.4094, 0.9286], ["Nb", 0.2364, 0.7841, 0.4809], ["O", 0.4006, 0.0933, 0.3649], ["O", 0.079, 0.5407, 0.2862], ["O", 0.5888, 0.0298, 0.7742], ["O", 0.3524, 0.304, 0.4623], ["O", 0.111, 0.6504, 0.5204], ["O", 0.6406, 0.0455, 0.1262], ["O", 0.5163, 0.6432, 0.5695], ["O", 0.9951, 0.7775, 0.6805], ["O", 0.3264, 0.697, 0.564], ["O", 0.2377, 0.2257, 0.6518], ["O", 0.5176, 0.8902, 0.2582], ["O", 0.9228, 0.6906, 0.3323], ["O", 0.4597, 0.3664, 0.9919], ["O", 0.8908, 0.5905, 0.6447], ["O", 0.6399, 0.2982, 0.7386], ["Nb", 0.0516, 0.2627, 0.2462], ["O", 0.4404, 0.1817, 0.141], ["O", 0.2667, 0.1204, 0.167], ["O", 0.9909, 0.132, 0.202], ["O", 0.6705, 0.6081, 0.0121], ["O", 0.6487, 0.2445, 0.1446], ["O", 0.5646, 0.8497, 0.4945], ["O", 0.5741, 0.4847, 0.8376], ["O", 0.7694, 0.3981, 0.9471], ["O", 0.7226, 0.5637, 0.5467], ["O", 0.1065, 0.3404, 0.1158], ["O", 0.8448, 0.6214, 0.8529], ["O", 0.9652, 0.1553, 0.7097], ["O", 0.3994, 0.3405, 0.7347], ["O", 0.4178, 0.6535, 0.7353], ["O", 0.9873, 0.97, 0.6547], ["B", 0.3548, 0.1172, 0.0946], ["B", 0.6879, 0.1413, 0.1716], ["O", 0.3421, 0.8941, 0.4435], ["O", 0.8011, 0.8148, 0.5161], ["O", 0.4272, 0.3471, 0.2568], ["O", 0.7762, 0.0912, 0.7334], ["B", 0.0397, 0.8712, 0.6336], ["O", 0.7907, 0.0952, 0.4698], ["B", 0.4735, 0.8061, 0.9458], ["B", 0.7376, 0.3391, 0.703], ["Nb", 0.4476, 0.0487, 0.8541], ["B", 0.68, 0.0785, 0.4912], ["O", 0.534, 0.8311, 0.0399], ["O", 0.9344, 0.3756, 0.2584], ["O", 0.3658, 0.0637, 0.9962], ["O", 0.1912, 0.2527, 0.3186], ["B", 0.3852, 0.6494, 0.8401], ["O", 0.1436, 0.0661, 0.7235], ["O", 0.0856, 0.5489, 0.7477], ["Nb", 0.8919, 0.0965, 0.3442], ["Nb", 0.3422, 0.2107, 0.289], ["O", 0.8546, 0.8442, 0.8634]]}, "structure_after_r2scan": {"lattice_angstrom": [[11.667, 0.158, 0.209], [0.158, 11.824, 0.016], [0.209, 0.016, 12.007]], "sites_fractional": [["B", 0.6482, 0.0733, 0.7015], ["O", 0.7421, 0.4537, 0.7045], ["O", 0.5981, 0.4892, 0.149], ["B", 0.1289, 0.4179, 0.0365], ["O", 0.2156, 0.7388, 0.3237], ["O", 0.7859, 0.535, 0.28], ["O", 0.3172, 0.094, 0.7751], ["Nb", 0.4892, 0.9497, 0.4014], ["O", 0.7809, 0.1339, 0.2405], ["O", 0.3301, 0.5916, 0.1668], ["O", 0.7549, 0.8782, 0.2636], ["O", 0.6233, 0.0818, 0.5908], ["O", 0.9609, 0.8276, 0.0332], ["O", 0.6085, 0.06, 0.4016], ["Nb", 0.858, 0.8127, 0.3667], ["B", 0.8616, 0.8416, 0.9775], ["Nb", 0.521, 0.3501, 0.1408], ["O", 0.5095, 0.196, 0.9103], ["B", 0.0581, 0.7621, 0.013], ["Nb", 0.0557, 0.5345, 0.5784], ["O", 0.6648, 0.6711, 0.1876], ["B", 0.4083, 0.6204, 0.6209], ["Nb", 0.6907, 0.5196, 0.8767], ["O", 0.1248, 0.8651, 0.5594], ["O", 0.1407, 0.7563, 0.0893], ["O", 0.4426, 0.7079, 0.9223], ["O", 0.6978, 0.6963, 0.3738], ["Nb", 0.3151, 0.3598, 0.6022], ["O", 0.8002, 0.272, 0.649], ["O", 0.3845, 0.5012, 0.6169], ["O", 0.9956, 0.1971, 0.3881], ["O", 0.7634, 0.8645, 0.0375], ["B", 0.0199, 0.0607, 0.6928], ["B", 0.7161, 0.628, 0.2836], ["O", 0.7114, 0.7233, 0.6933], ["Nb", 0.857, 0.7199, 0.7538], ["O", 0.1739, 0.4252, 0.5566], ["O", 0.9571, 0.9393, 0.361], ["O", 0.9591, 0.4662, 0.4662], ["Nb", 0.9469, 0.5046, 0.3181], ["B", 0.7914, 0.5248, 0.6212], ["O", 0.4275, 0.9059, 0.9034], ["B", 0.2241, 0.1311, 0.7138], ["Nb", 0.6446, 0.885, 0.147], ["Nb", 0.1932, 0.6416, 0.1938], ["Nb", 0.4972, 0.3453, 0.8494], ["O", 0.3021, 0.5843, 0.8689], ["B", 0.8343, 0.1678, 0.6911], ["O", 0.1287, 0.5331, 0.0587], ["O", 0.0689, 0.6986, 0.9165], ["Nb", 0.1481, 0.5586, 0.8805], ["Nb", 0.655, 0.7115, 0.5352], ["B", 0.6359, 0.5896, 0.1107], ["O", 0.1281, 0.4024, 0.9216], ["Nb", 0.2351, 0.7766, 0.4729], ["O", 0.3904, 0.0913, 0.371], ["O", 0.1002, 0.5358, 0.2787], ["O", 0.5633, 0.0375, 0.7726], ["O", 0.3806, 0.2967, 0.4774], ["O", 0.1027, 0.6519, 0.5024], ["O", 0.639, 0.0434, 0.1361], ["O", 0.5209, 0.6426, 0.5652], ["O", 0.998, 0.7631, 0.6803], ["O", 0.3209, 0.6798, 0.5537], ["O", 0.2329, 0.2232, 0.6497], ["O", 0.5178, 0.8834, 0.2672], ["O", 0.9351, 0.6857, 0.316], ["O", 0.4513, 0.3846, 0.007], ["O", 0.894, 0.5728, 0.6462], ["O", 0.6123, 0.3032, 0.7312], ["Nb", 0.083, 0.2446, 0.238], ["O", 0.4222, 0.2002, 0.1582], ["O", 0.241, 0.1501, 0.1941], ["O", 0.0047, 0.1194, 0.1975], ["O", 0.6546, 0.6135, 0.0021], ["O", 0.6446, 0.2447, 0.1476], ["O", 0.5752, 0.8537, 0.4986], ["O", 0.5425, 0.5055, 0.8252], ["O", 0.6999, 0.3843, 0.9335], ["O", 0.7344, 0.5569, 0.5333], ["O", 0.1328, 0.3317, 0.1088], ["O", 0.8395, 0.6017, 0.8539], ["O", 0.9502, 0.1544, 0.6982], ["O", 0.374, 0.3391, 0.7644], ["O", 0.4124, 0.6765, 0.7278], ["O", 0.9755, 0.9599, 0.6634], ["B", 0.3302, 0.144, 0.114], ["B", 0.689, 0.1405, 0.1763], ["O", 0.3441, 0.8894, 0.454], ["O", 0.8133, 0.802, 0.5134], ["O", 0.4392, 0.3642, 0.2764], ["O", 0.7581, 0.0928, 0.7348], ["B", 0.0347, 0.8625, 0.6339], ["O", 0.7933, 0.0901, 0.4665], ["B", 0.4688, 0.8126, 0.9576], ["B", 0.7139, 0.3383, 0.6927], ["Nb", 0.4307, 0.063, 0.874], ["B", 0.6786, 0.079, 0.488], ["O", 0.5336, 0.8297, 0.0485], ["O", 0.9596, 0.3644, 0.2485], ["O", 0.3369, 0.0924, 0.0149], ["O", 0.1958, 0.2836, 0.3476], ["B", 0.3909, 0.6572, 0.8353], ["O", 0.1318, 0.0631, 0.721], ["O", 0.0997, 0.546, 0.7363], ["Nb", 0.9021, 0.0911, 0.3376], ["Nb", 0.3471, 0.2311, 0.3191], ["O", 0.8552, 0.8328, 0.8639]]}, "run_times": ["r²SCAN and HSE06 on the channel's crystal in our DFT code (8 atoms): 44 s on 16 vCPUs (Intel Xeon).", "melt and quench of the insulator on the channel with PET-MAD, 10 runs (242 atoms): 735 to 2,216 s each on 16 vCPUs (AMD EPYC, Intel Xeon).", "r²SCAN relaxation of the stack in our DFT code, 10 runs (242 atoms): 326 to 765 s each on 16 vCPUs (Intel Xeon).", "melt, quench and vibrations of the glass with PET-MAD, on its energy's gradient, 6 runs (108 atoms): 3,241 to 3,745 s each on 4 vCPUs (AMD EPYC).", "r²SCAN relaxation of the glass in our DFT code, 6 runs (108 atoms): 176 to 920 s each on 16 vCPUs (AMD EPYC, Intel Xeon).", "levels of the glass in our DFT code, once with HSE06 and twice with dielectric-dependent PBE0, 6 runs (108 atoms): 249 to 489 s each on 16 vCPUs (AMD EPYC, Intel Xeon)."]}